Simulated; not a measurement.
{"formula": "Ag2TeS3", "space_group": "Cc", "property": "point defect", "of": {"defect": "Te vacancy"}, "method": {"name": "HSE06 supercell at one k-point, with the atoms held where r²SCAN left them after a search in PBEsol, and corrected for its size", "program": "VASP 6.6.1, with our DFT code for the band gap and the permittivities, and pydefect 0.10.1 for the correction"}, "notes": ["Charges from +2 to −4 were calculated, in a supercell of 48 atoms whose images lie 11.4 Å apart. There, at one mean-value k-point, away from Γ, VASP relaxed 47 defect structures with PBEsol, and then, with r²SCAN, the best at each charge that the defect held. A relaxation stops, often at its first step in the second functional, once it is predicted to gain under 4 meV more in the first or 8 meV in the second, and that gain is counted. One that runs out of steps may have up to 50 meV left. The size correction (after Kumagai and Oba) uses a static permittivity of 10.0 to 14.6 by axis.", "Only the nearest neighbours are listed, so longer bonds may be left out.", "The remaining notes are on the crystal's structure and ground state.", "r²SCAN puts Cu's and Ag's filled d levels too high, so such a compound's gap is typically 0.6 to 1.1 eV too narrow, and can close."], "caution": "Some of these results are doubtful; see the notes after them.", "structure": {"cell": {"a": 6.832, "b": 11.562, "c": 7.987, "beta": 115.79}, "sites": [["Ag", "4a", 0, 0.0499, 0], ["Ag", "4a", 0.004, 0.2808, 0.455], ["Te", "4a", 0.0149, 0.3954, 0.9857], ["S", "4a", 0.2308, 0.2287, 0.1007], ["S", "4a", 0.2598, 0.4601, 0.6801], ["S", "4a", 0.281, 0.128, 0.6375]], "relaxed_in": "r²SCAN", "starting_structure": "a measured one from the Crystallography Open Database"}, "values": {"host_band_gap_eV": 2.27, "stable_charges": [1, 0, -2, -4], "further_charges_may_be_stable": true, "transition_levels": [{"charges": "+1/0", "above_valence_band_eV": 0.56, "below_conduction_band_eV": 1.72}, {"charges": "0/-2", "above_valence_band_eV": 1.81, "below_conduction_band_eV": 0.46}, {"charges": "-2/-4", "above_valence_band_eV": 1.95, "below_conduction_band_eV": 0.32}]}, "ground_state": {"method": "r²SCAN", "program": "our DFT code", "energy_above_hull_meV_per_atom": 0, "magnetic_order": "none"}, "notes_on_the_results": {"notes": ["VASP then ran HSE06 on eight of the defect's structures and on the perfect cell, with the atoms held. Those are the states that were stable in r²SCAN or might become so, and the hybrid hasn't tested any other charge. The valence-band top is the perfect cell's highest level, moved by r²SCAN's step from its k-point to the true top, and the gap of 2.3 eV is HSE06's by our DFT code. These values leave out spin–orbit coupling, which narrows the ground state's gap by 0.04 eV.", "As the Fermi level rises through the gap, the defect's charge goes from +1 to 0, then −2, then −4. (+1/0) lies 0.56 eV above the valence-band top and 1.72 eV below the conduction-band bottom. (0/−2) lies 1.81 eV above the valence-band top and 0.46 eV below the conduction-band bottom. It takes more than one electron at once (negative U), and there the charge −1 lies 0.38 eV higher. (−2/−4) lies 1.95 eV above the valence-band top and 0.32 eV below the conduction-band bottom. It takes more than one electron at once (negative U), and there the charge −3 lies 0.15 eV higher.", "Counting from the valence-band top, the study from r²SCAN's energies, in the same gap, has (+2/+1) at 0.14 eV; (+1/0) at 0.65 eV; (0/−2) at 1.69 eV; (−2/−3) at 1.70 eV; (−3/−4) at 1.83 eV.", "At a charge of −4, one Ag atom nearby moves 2.7 Å towards the site, and then has 3 S at 2.40 to 2.61 Å. At a charge of −2, one S atom nearby moves 2.4 Å, into the empty site, and then has 2 S at 2.04 to 2.08 Å, while one other S atom moves 1.4 Å towards the site. At a charge of 0, one S atom nearby moves 2.3 Å, into the empty site, and then has 2 S at 2.07 Å. At a charge of +1, with one unpaired electron and 61% of the atoms' spin on two S, one S atom nearby moves 2.5 Å, into the empty site, and then has 2 S at 2.01 to 2.05 Å.", "At a charge of +2, 0, −2 and −4 at least one starting structure didn't settle, or rearranged the whole cell, and is left out. At a charge of −2 or above, the vacancy's holes can bond the anions around it in many ways. So further starting structures brought those anions together, or moved one towards the empty site. The most promising new structures, if any, were also relaxed in r²SCAN, and count where it finds them clearly lower. A still lower one isn't ruled out.", "The study in r²SCAN has these doubts, which the hybrid hasn't tested. With the Fermi level at the conduction-band bottom, Ag on Te's site and a distant vacancy of Ag together cost 0.7 eV less, so there this vacancy may turn into such a pair."], "on_the_method": {"known_error": "This sort of defect wasn't checked systematically, but donors' levels deeper than 0.1 eV were 0.3 eV from measured ones on average, and anion vacancies' 0.5 eV."}}, "run_times": {"this_property": ["Our DFT code, r²SCAN single point (12 atoms, 36 k-points): 12 s on 4 vCPUs (Intel Xeon).", "Our DFT code, HSE06 single point with band energies (12 atoms, 36 k-points, bands at 3 k-points): 1.9 min on 16 vCPUs (Intel Xeon).", "Our DFT code, r²SCAN single point with band energies (12 atoms, 84 k-points, bands at 4 k-points): 25 s on 4 vCPUs (Intel Xeon).", "Our DFT code, r²SCAN DFPT Γ-point phonons, permittivity and Born charges with their ground state (12 atoms, 63 k-points, further k-points of its own for the field's response): 84 s on 16 vCPUs (AMD EPYC).", "pydefect, finite-size charge corrections, 52 runs: 2 to 4 s each on 4 vCPUs, summing to 2.2 min.", "Its runs, timed or not, include those on the perfect crystal, and the semilocal search for the defect's structures."]}}